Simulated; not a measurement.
{"formula": "Ca5Ga6O14", "space_group": "Cmc2_1", "property": "point defect", "of": {"defect": "interstitial H"}, "method": {"name": "r²SCAN supercell at one k-point, searched from several starting structures in PBEsol, corrected for its size, and set against HSE06's band edges", "program": "VASP 6.6.1, with our DFT code for the band edges and the permittivity, and pydefect 0.10.1 for the correction", "known_error": "Hydrogen's levels were 0.07 eV from measured ones on average in eight semiconductors, though in wide gaps it came out deep where a shallow state is also seen; formation energies were 0.5 eV off for Schottky and Frenkel pairs, nearly all in halides, and a like calculation of neutral oxygen vacancies was 0.8 eV off."}, "notes": ["Charges from +1 to −1 were calculated, in a supercell of 100 atoms whose images lie 11.3 Å apart. There, at one mean-value k-point, away from Γ, VASP relaxed eleven defect structures with PBEsol, and then, with r²SCAN, the best at each charge that the defect held. A relaxation stops, often at its first step in the second functional, once it is predicted to gain under 4 meV more in the first or 8 meV in the second, and that gain is counted. One that runs out of steps may have up to 50 meV left. The size correction (after Kumagai and Oba) uses a static permittivity of 7.8 to 11.8 by axis.", "Only its likeliest places were calculated, so a lower one may have been missed. Only the nearest neighbours are listed, so longer bonds may be left out. HSE06 often makes so wide a gap too narrow, by a few tenths of an eV or, in the widest, by over 2 eV, so levels may lie further from one edge or both than is given, and one just inside the true gap may be missed. The edges' error also passes into the formation energies of charged states, and of those with a shallow or localised carrier.", "The remaining notes are on the crystal's structure and ground state.", "The gap in r²SCAN is typically 20 to 30% too narrow, by our tests."], "caution": "Some of these results are doubtful; see the notes after them.", "values": {"host_band_gap_eV": 4.91, "stable_charges": [1, -1], "transition_levels": [{"charges": "+1/-1", "above_valence_band_eV": 4.05, "below_conduction_band_eV": 0.86}], "formation_energy_with_fermi_level_at_valence_band_top_eV": {"+1": -2.45, "-1": 5.64}, "formation_energy_with_fermi_level_in_mid_gap_eV": 0.0, "growth_for_these_energies": {"favours_the_defect": "most", "chemical_potentials_from_elements_at_0_K_eV": {"H": -0.71}, "in_equilibrium_with": ["H₂ gas at 1000 K and 1 bar"]}}, "structure": {"cell": {"a": 11.49, "b": 11.269, "c": 10.473}, "sites": [["Ca", "4a", 0, 0.0268, 0], ["Ca", "8b", 0.1427, 0.316, 0.0452], ["Ca", "8b", 0.1586, 0.3999, 0.4974], ["Ga", "4a", 0, 0.1997, 0.3049], ["Ga", "4a", 0, 0.4997, 0.2799], ["Ga", "8b", 0.1437, 0.1453, 0.7371], ["Ga", "8b", 0.244, 0.097, 0.2687], ["O", "4a", 0, 0.1129, 0.6723], ["O", "4a", 0, 0.2005, 0.1314], ["O", "4a", 0, 0.3534, 0.3672], ["O", "4a", 0, 0.4884, 0.1082], ["O", "8b", 0.1253, 0.1245, 0.3794], ["O", "8b", 0.1263, 0.4342, 0.8665], ["O", "8b", 0.1608, 0.1494, 0.9096], ["O", "8b", 0.2138, 0.2781, 0.6626], ["O", "8b", 0.2346, 0.028, 0.654]], "relaxed_in": "r²SCAN", "starting_structure": "a calculated one from the Materials Project"}, "ground_state": {"method": "r²SCAN", "program": "our DFT code", "energy_above_hull_meV_per_atom": 2, "magnetic_order": "none"}, "notes_on_the_results": {"notes": ["Aligned by the mean electrostatic potential, HSE06's valence-band top lies 0.76 eV below r²SCAN's, and its conduction-band bottom 0.34 eV above r²SCAN's, whose gap is 3.81 eV with the supercell's settings. Unless it is said below, a deep level stays put while those edges move, so its depth changes by that edge's shift.", "The level (+1/−1) takes more than one electron at once (negative U), and there the charge 0 lies 0.60 eV higher with its electron self-trapped (and its self-interaction taken out).", "At a charge of +1, it has 1 O at 1.00 Å. At a charge of −1, it has 2 Ga at 1.84 to 2.03 Å, and one O atom has moved 0.7 Å away from it.", "These further numbers aren't settled. The distortion that traps the electron costs 1.92 eV, so that its light would peak at 2.73 eV.", "With the Fermi level at the valence-band top, the formation energy is 2.19 eV at a charge of 0. By these runs that charge is never stable.", "H₂ is taken as no richer than at 1000 K and 1 bar, and all else is at 0 K. Steam and hydrogen's other gaseous compounds are counted only as solids at 0 K, so in a crystal that hydrogen reduces easily the true formation energy is higher. With the Fermi level less than 2.45 eV above the valence-band top its energy is below zero, so it would form until it had pushed the Fermi level back."]}, "run_times": {"this_property": ["Our DFT code, r²SCAN single point (50 atoms, 16 k-points): 30 s on 4 vCPUs (AMD EPYC).", "Our DFT code, HSE06 single point with band energies (50 atoms, 8 k-points, bands at 1 k-point): 5.7 min on 16 vCPUs (AMD EPYC).", "Our DFT code, r²SCAN single point with band energies (50 atoms, 32 k-points, bands at 4 k-points): 14 s on 16 vCPUs (AMD EPYC).", "Our DFT code, r²SCAN DFPT Γ-point phonons, permittivity and Born charges with their ground state (50 atoms, 16 k-points, further k-points of its own for the field's response): 5.0 min on 16 vCPUs (AMD EPYC).", "pydefect, finite-size charge corrections, 17 runs: 2 to 3 s each on 4 vCPUs, summing to 36 s.", "Its runs, timed or not, include those on the perfect crystal, and any on an element, but not those behind its hull of competing phases."]}}